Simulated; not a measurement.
{"formula": "Y3In5", "space_group": "Cmcm", "property": "Bader charges", "method": {"name": "r²SCAN, with Bader's analysis of the density", "program": "our DFT code", "known_error": "In our tests on over 100 crystals, our DFT code's and VASP's mean charges of an element differed by 0.01 e in the median, and by about 0.3 e at most, in perchlorates, where our DFT code's match a calculation with all the electrons."}, "notes": ["Sites are numbered by element in the order of the structure's list, and are given only where an element's atoms differ by 0.05 e or more.", "A Bader charge is not an oxidation state: in a salt it's usually smaller, and in an alloy it also counts how the atoms share the space.", "Our own script averages the atoms' charges, and gives any maximum of the density on a bond between two like atoms of a non-metal or metalloid to those atoms.", "Electrons between the atoms, as in an electride, count as an atom's unless the density has a maximum there."], "values": {"mean_charges_e": {"Y": 1.52, "In": -0.91}, "charges_of_unlike_sites_e": {"In1": -0.71, "In2": -0.96, "In3": -0.97}, "mean_basin_volumes_Å3": {"Y": 18.1, "In": 30.4}}, "structure": {"cell": {"a": 9.879, "b": 8.059, "c": 10.364}, "sites": [["Y", "4c", 0, 0.1259, 0.25], ["Y", "8e", 0.2969, 0, 0], ["In", "4c", 0, 0.5097, 0.25], ["In", "8f", 0, 0.1904, 0.5467], ["In", "8g", 0.2156, 0.7918, 0.25]], "relaxed_in": "r²SCAN", "starting_structure": "a calculated one from the Materials Project"}, "ground_state": {"method": "r²SCAN", "program": "our DFT code", "energy_above_hull_meV_per_atom": 0, "magnetic_order": "none"}, "run_times": {"this_property": ["Our DFT code, r²SCAN single point with Bader charges (16 atoms, 216 k-points): 20 s on 16 vCPUs (AMD EPYC)."]}}